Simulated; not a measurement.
{"formula": "In2Se3", "space_group": "Cc", "property": "point defect", "of": {"defect": "Se on In's site", "site": ["In", "4a", 0.0281, 0.2558, 0.5036]}, "method": {"name": "HSE06 supercell at one k-point, with the atoms held where r²SCAN+rVV10 left them after a search in PBEsol, and corrected for its size", "program": "VASP 6.6.1, with our DFT code for the band gap and the permittivities, and pydefect 0.10.1 for the correction", "known_error": "This sort of defect wasn't checked systematically, but donors' levels deeper than 0.1 eV were 0.3 eV from measured ones on average, and anion vacancies' 0.5 eV; it binds localised holes less deeply than our study in r²SCAN, by up to 2 eV in the widest gaps."}, "notes": ["Charges from +3 to −1 were calculated, in a supercell of 50 atoms whose images lie 11.6 Å apart. There, at one mean-value k-point, away from Γ, VASP relaxed 20 defect structures with PBEsol, and then, with r²SCAN+rVV10, the best at each charge that the defect held. A relaxation stops, often at its first step in the second functional, once it is predicted to gain under 4 meV more in the first or 8 meV in the second, and that gain is counted. One that runs out of steps may have up to 50 meV left. The size correction (after Kumagai and Oba) uses a static permittivity of 9.7 to 13.5 by axis. Of two sites it is on the one that is lowest at a charge of +3, by 0.71 eV in PBEsol. Its other charges were started only there, and on another site its levels may differ.", "VASP then ran HSE06 on six of the defect's structures and on the perfect cell, with the atoms held. Those are the states that were stable in r²SCAN or might become so, and the hybrid hasn't tested any other charge. The valence-band top is the perfect cell's highest level, moved by r²SCAN's step from its k-point to the true top, and the gap of 1.5 eV is HSE06's by our DFT code.", "Only the nearest neighbours are listed, so longer bonds may be left out."], "caution": "Some of these results are doubtful; see the notes after them.", "values": {"host_band_gap_eV": 1.48, "stable_charges": [3, 1, 0, -1], "transition_levels": [{"charges": "+3/+1", "above_valence_band_eV": 0.34, "below_conduction_band_eV": 1.15}, {"charges": "+1/0", "above_valence_band_eV": 0.38, "below_conduction_band_eV": 1.1}, {"charges": "0/-1", "above_valence_band_eV": 0.5, "below_conduction_band_eV": 0.98}]}, "structure": {"cell": {"a": 7.093, "b": 12.275, "c": 7.077, "beta": 109.23}, "sites": [["In", "4a", 0, 0.0847, 0], ["In", "4a", 0.0281, 0.2558, 0.5036], ["Se", "4a", 0.1249, 0.4243, 0.3517], ["Se", "4a", 0.138, 0.2669, 0.8956], ["Se", "4a", 0.1781, 0.0801, 0.3912]], "relaxed_in": "r²SCAN+rVV10", "starting_structure": "a calculated one from the Alexandria database"}, "ground_state": {"method": "r²SCAN+rVV10", "program": "our DFT code", "energy_above_hull_meV_per_atom": 9, "magnetic_order": "none"}, "repeats": [{"of": "the study of a defect in HSE06", "report": ["Our DFT code repeated one HSE06 run for each charge that counts, on the structure that was picked from VASP's runs, with its own PAW files. Counting from the valence-band top, it has (+3/+1) at 0.32 eV (0.34 eV); (+1/0) at 0.38 eV (0.38 eV); (0/−1) at 0.51 eV (0.50 eV). VASP's values are in brackets. The gap, the step from the supercell's k-point to the true valence-band top and the permittivity weren't repeated. Our DFT code's orbitals weren't examined, so VASP's runs decide which states count."], "run_times": {"this_calculation": ["Our DFT code, HSE06 single point, 6 runs (50 atoms, 1 k-point): from 83 s to 5.7 min (spin-polarised, charged cell) on 16 vCPUs (Intel Xeon), summing to 15 min.", "pydefect, finite-size charge corrections, 4 runs: 2 s each on 4 vCPUs (Intel Xeon), summing to 8 s.", "Our DFT code, r²SCAN+rVV10 single point with band energies (10 atoms, 4×4×4 k-mesh, bands at 26 k-points): 40 s on 4 vCPUs (Intel Xeon).", "Together these used 4.2 vCPU-hours."]}}], "notes_on_the_results": {"notes": ["As the Fermi level rises through the gap, the defect's charge goes from +3 to +1, then 0, then −1. (+3/+1) lies 0.34 eV above the valence-band top and 1.15 eV below the conduction-band bottom. It takes more than one electron at once (negative U), and there the charge +2 lies 0.10 eV higher. (+1/0) lies 0.38 eV above the valence-band top and 1.10 eV below the conduction-band bottom. (0/−1) lies 0.50 eV above the valence-band top and 0.98 eV below the conduction-band bottom.", "Counting from the valence-band top, the study from r²SCAN+rVV10's energies, in the same gap, has (+3/+1) at 0.08 eV; (+1/0) unsettled at 0.27 eV; (0/−1) at 0.67 eV. That study's energy at a charge of 0 isn't plain r²SCAN's, whose self-interaction tends to spread a carrier. The trapped hole's energy is taken from its orbital, as calculated in the same structure without that carrier.", "At a charge of +3, it has 2 Se at 2.39 Å, where In had 4 Se at 2.53 to 2.64 Å (of which 2 Se are now 3.23 to 3.37 Å away), and 3 Se atoms have moved 0.7 to 0.9 Å off their sites, and two Se have formed a bond of 2.41 Å. At a charge of +1, it has 4 Se at 2.36 to 2.85 Å, where In had 4 Se at 2.53 to 2.64 Å, and lies 0.3 Å off the site. At a charge of 0, with one unpaired electron and 80% of the atoms' spin on two Se, it has 2 Se at 2.35 to 2.57 Å, where In had 4 Se at 2.53 to 2.64 Å (of which 2 Se are now 2.93 to 3.13 Å away), and lies 0.5 Å off the site. At a charge of −1, it has 2 Se at 2.35 to 2.57 Å, where In had 4 Se at 2.53 to 2.64 Å (of which 2 Se are now 2.87 to 3.57 Å away), and lies 0.9 Å off the site.", "With self-interaction taken out, the study in r²SCAN traps a hole 0.67 eV from the valence-band top, at a charge of 0. Methods can differ by half an eV or more on such a carrier, even on one structure.", "The charge 0 is stable by only 0.06 eV, which is within this method's error, so it may not be stable at all.", "The remaining notes are on the crystal's structure and ground state.", "The crystal lies 9 meV per atom above another structure of this formula, one built by analogy with a form of In₂S₃, in space group I4_1/amd.", "At its size, the gap in r²SCAN+rVV10 is typically 20 to 40% too narrow, by our tests, and can be under half the real one."]}, "run_times": {"this_property": ["Our DFT code, r²SCAN single point, 2 runs (10 atoms): 14 s (36 k-points) and 36 s (135 k-points) on 4 vCPUs (AMD EPYC).", "Our DFT code, r²SCAN single point with band energies, 2 runs (10 atoms, 36 k-points): 15 s (bands at 5 k-points) and 38 s (bands at 64 k-points) on 4 vCPUs (AMD EPYC).", "Our DFT code, HSE06 single point (10 atoms, 4×4×4 k-mesh): 2.8 min on 16 vCPUs (AMD EPYC).", "Our DFT code, r²SCAN single point with band energies (10 atoms, 4×4×4 k-mesh, bands at 4 k-points): 24 s on 4 vCPUs (AMD EPYC).", "Our DFT code, r²SCAN DFPT Γ-point phonons, permittivity and Born charges with their ground state (10 atoms, 100 k-points, further k-points of its own for the field's response): 2.2 min on 16 vCPUs (AMD EPYC).", "pydefect, finite-size charge corrections, 28 runs: 1 to 3 s each on 4 vCPUs, summing to 58 s.", "Its runs, timed or not, include those on the perfect crystal, and the semilocal search for the defect's structures."]}}